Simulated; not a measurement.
{"formula": "YScO3", "space_group": "P6_3cm", "property": "point defect", "of": {"defect": "interstitial Sc"}, "method": {"name": "HSE06 supercell at one k-point, with the atoms held where r²SCAN left them after a search in PBEsol, and corrected for its size, with a higher spin's energy counted from its closed shell's by a second code", "program": "VASP 6.6.1, with our DFT code for the band gap and the permittivities, our DFT code for the energy of a higher spin against its closed shell, and pydefect 0.10.1 for the correction", "known_error": "This sort of defect wasn't checked systematically, but donors' levels deeper than 0.1 eV were 0.3 eV from measured ones on average, and anion vacancies' 0.5 eV. None of those checks against measurement had a state whose energy was counted from its closed shell's by a second code, as one is here."}, "notes": ["Charges from +3 to +1 were calculated, in a supercell of 90 atoms whose images lie 10.7 Å apart. There, at one mean-value k-point, away from Γ, VASP relaxed seven defect structures with PBEsol, and then, with r²SCAN, the best at each charge that the defect held. A relaxation stops, often at its first step in the second functional, once it is predicted to gain under 4 meV more in the first or 8 meV in the second, and that gain is counted. One that runs out of steps may have up to 50 meV left. The size correction (after Kumagai and Oba) uses a static permittivity of 13.2 to 19.0 by axis.", "VASP then ran HSE06 on four of the defect's structures and on the perfect cell, with the atoms held. Those are the states that were stable in r²SCAN or might become so, with any other spin that lay lowest in PBEsol but that neither of the two could hold, and the hybrid hasn't tested any other charge. The valence-band top is the perfect cell's highest level, moved by r²SCAN's step from its k-point to the true top, and the gap of 4.9 eV is HSE06's by our DFT code.", "Where Sc has a partly filled d or f shell, its levels are less sure, since its structures and spins come from semilocal functionals, and a hybrid too can misplace such a shell.", "The remaining notes are on the crystal's structure and ground state.", "The gap in r²SCAN is typically 20 to 30% too narrow, by our tests."], "caution": "Some of these results are doubtful; see the notes after them.", "structure": {"cell": {"a": 6.168, "c": 12.178}, "sites": [["Y", "2a", 0, 0, 0], ["Y", "4b", "1/3", "2/3", 0.0382], ["Sc", "6c", 0.3337, 0, 0.2726], ["O", "2a", 0, 0, 0.2979], ["O", "4b", "1/3", "2/3", 0.2532], ["O", "6c", 0.3081, 0, 0.105], ["O", "6c", 0.3588, 0, 0.4392]], "relaxed_in": "r²SCAN", "starting_structure": "a calculated one from the Materials Project"}, "values": {"host_band_gap_eV": 4.88, "stable_charges": [3, 2, 1, 0], "further_charges_may_be_stable": true, "transition_levels": [{"charges": "+3/+2", "above_valence_band_eV": 3.74, "below_conduction_band_eV": 1.14}, {"charges": "+2/+1", "above_valence_band_eV": 4.01, "below_conduction_band_eV": 0.86}, {"charges": "+1/0", "above_valence_band_eV": null, "below_conduction_band_eV": null}]}, "ground_state": {"method": "r²SCAN", "program": "our DFT code", "energy_above_hull_meV_per_atom": 24, "magnetic_order": "none"}, "notes_on_the_results": {"notes": ["As the Fermi level rises through the gap, the defect's charge goes from +3 to +2, then +1, then 0. (+3/+2) lies 3.74 eV above the valence-band top and 1.14 eV below the conduction-band bottom. (+2/+1) lies 4.01 eV above the valence-band top and 0.86 eV below the conduction-band bottom. (+1/0) isn't settled: at a charge of 0, a further electron may well be held like the one before it, but this method can't show by how much. It isn't known whether the defect can turn negative.", "At a charge of +3, it has 6 O at 1.98 to 2.38 Å. At a charge of +2, with one unpaired electron and 72% of the atoms' spin on three Sc, it has 6 O at 2.00 to 2.42 Å. At a charge of +1, with two unpaired electrons and 72% of the atoms' spin on six Sc, it has 5 O at 2.02 to 2.24 Å.", "Where a closed shell's last filled and first empty orbitals lay close in energy and were at least partly localised, our DFT code relaxed it in r²SCAN both without spin and as a triplet. For the charge of +1, where they lay 0.23 eV apart, the triplet was then relaxed in VASP too, and there it lies 0.16 eV lower than the closed shell, and so takes its place. Our DFT code then ran HSE06 on both spins, each held at its own structure in r²SCAN. The higher spin's energy is VASP's for the closed shell plus our DFT code's difference, and its atoms' spins are our DFT code's, by Hirshfeld's partition. In HSE06 the triplet at +1 is 0.36 eV lower than the closed shell, and takes its place. No state with opposed spins and no net moment was sought.", "With self-interaction taken out, the study in r²SCAN traps an electron 1.33 eV from the conduction-band bottom, at a charge of +2. Methods can differ by half an eV or more on such a carrier, even on one structure.", "Each charge's spin was chosen at a k-point that splits degenerate levels, and in PBEsol unless another came close there or a triplet was run as above, so a higher one may be the true one. Only its likeliest places were calculated, so a lower one may have been missed. Only the nearest neighbours are listed, so longer bonds may be left out.", "HSE06 often makes so wide a gap too narrow, by a few tenths of an eV or, in the widest, by over 2 eV, so levels may lie further from one edge or both than is given, and one just inside the true gap may be missed.", "The remaining notes are on the crystal's structure and ground state.", "Another structure of this formula, one from the Materials Project in space group Pnma, lies 9 meV per atom below the crystal."]}, "run_times": {"this_property": ["Our DFT code, r²SCAN single point (30 atoms, 32 k-points): 16 s on 4 vCPUs (AMD EPYC).", "Our DFT code, HSE06 single point with band energies (30 atoms, 18 k-points, bands at 1 k-point): 80 s on 16 vCPUs (AMD EPYC).", "Our DFT code, r²SCAN single point with band energies (30 atoms, 75 k-points, bands at 4 k-points): 20 s on 4 vCPUs (AMD EPYC).", "Our DFT code, r²SCAN DFPT Γ-point phonons, permittivity and Born charges with their ground state (30 atoms, 32 k-points, further k-points of its own for the field's response): 98 s on 16 vCPUs (AMD EPYC).", "pydefect, finite-size charge corrections, 22 runs: 2 to 6 s each on 4 vCPUs, summing to 69 s.", "Our DFT code, r²SCAN relaxation of a supercell's atoms, to compare its spins, 2 runs (91 atoms, 1 k-point): 62 s (2 steps) and 7.7 min (spin-polarised, 6 steps) on 4 vCPUs (Intel Xeon).", "Our DFT code, HSE06 single point of a supercell, to compare its spins, 2 runs (91 atoms, 1 k-point): 4.7 min and 8.2 min (spin-polarised) on 4 vCPUs (Intel Xeon).", "Its runs, timed or not, include those on the perfect crystal, and the semilocal search for the defect's structures."]}}